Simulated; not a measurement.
{"formula": "SrCoP2O7", "space_group": "P2_1/c", "property": "Bader charges", "method": {"name": "r²SCAN+U (U = 2.3 eV on Co), with Bader's analysis of the density", "program": "our DFT code", "known_error": "In our tests on over 100 crystals, our DFT code's and VASP's mean charges of an element differed by 0.01 e in the median, and by about 0.3 e at most, in perchlorates, where our DFT code's match a calculation with all the electrons."}, "notes": ["Sites are numbered by element in the order of the structure's list, and are given only where an element's atoms differ by 0.05 e or more.", "A Bader charge is not an oxidation state: in a salt it's usually smaller, and in an alloy it also counts how the atoms share the space.", "Our own script averages the atoms' charges, and gives any maximum of the density on a bond between two like atoms of a non-metal or metalloid to those atoms.", "The remaining notes are on the crystal's structure and ground state.", "In our tests on oxides, the gap in r²SCAN with a U missed measured ones by 0.5 eV on average, and was about as often too wide as too narrow.", "r²SCAN+U can choose the wrong magnetic order, or give one to a crystal that really has none."], "caution": "The crystal's structure or ground state is in some doubt; see the notes after the results.", "values": {"mean_charges_e": {"Sr": 1.71, "Co": 1.46, "P": 3.88, "O": -1.56}, "charges_of_unlike_sites_e": {"O1": -1.54, "O2": -1.58, "O3": -1.55, "O4": -1.61, "O5": -1.56, "O6": -1.54, "O7": -1.55}, "mean_basin_volumes_Å3": {"Sr": 16.7, "Co": 10.5, "P": 2.8, "O": 15.2}}, "structure": {"cell": {"a": 5.337, "b": 8.243, "c": 13.774, "beta": 112.68}, "sites": [["Sr", "4e", 0.0082, 0.1609, 0.2219], ["Co", "4e", 0.2829, 0.6493, 0.6048], ["P", "4e", 0.3344, 0.1996, 0.0193], ["P", "4e", 0.4176, 0.0352, 0.6655], ["O", "4e", 0.1139, 0.1846, 0.9095], ["O", "4e", 0.1935, 0.0601, 0.7053], ["O", "4e", 0.2688, 0.0986, 0.1], ["O", "4e", 0.3198, 0.1135, 0.55], ["O", "4e", 0.3179, 0.6191, 0.7655], ["O", "4e", 0.3775, 0.6668, 0.4733], ["O", "4e", 0.4784, 0.6413, 0.1525]], "relaxed_in": "r²SCAN+U (U = 2.3 eV on Co)", "starting_structure": "a measured one from the Crystallography Open Database"}, "ground_state": {"method": "r²SCAN+U", "program": "our DFT code", "energy_above_hull_meV_per_atom": 0, "magnetic_order": "antiferromagnetic", "kind_of_order_is_decided_in_this_method": false}, "notes_on_the_results": {"notes": ["The remaining notes are on the crystal's structure and ground state.", "The magnetic order is undecided, since the lowest states are too close to rank with confidence."]}, "run_times": {"this_property": ["Our DFT code, r²SCAN+U single point with Bader charges (44 atoms, 72 k-points, spin-polarised): 3.6 min on 16 vCPUs (AMD EPYC)."]}}